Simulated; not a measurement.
{"formula": "Y2MgSi2", "space_group": "P4/mbm", "property": "optical response and colour of a metal", "method": {"name": "r²SCAN", "program": "dft", "known_error": "In our tests on 21 metals, its reflectance near 633 nm missed the measured one by 4 percentage points in the median, but by 19 to 28 in copper, TiN and AuAl₂, and in an earlier test by 38 in VN."}, "notes": ["The spectrum is that of independent particles, without local fields or spin–orbit coupling. The free electrons' damping isn't calculated, but taken as 0.1 eV. The transitions between bands are smeared by 0.1 eV, and their lifetimes, which would smooth peaks and dips, are left out.", "A reflectance is a flat surface's at normal incidence, and the colour is that of its mirror reflection in daylight. They and ε are means over polarisations. The film is free-standing and has that mean ε, and the sunlight is AM1.5G. The sphere is far smaller than the wavelength, and a value for a range is a mean over photon energy. The dip is the lowest clear local minimum from 390 to 750 nm, and its place is only rough.", "The lowest plasmon is taken as the first energy at which ε₁ rises through zero with an ε₂ under 2, or under 5 if that zero is sharp. The strongest peak of energy loss can lie far higher. Over 8 eV ε₁ often grazes zero, so the plasmon can be many eV wide, and another zero could have counted. Its energy hasn't been tested against measurement."], "values": {"unscreened_plasma_energy_of_free_electrons_eV": 2.74, "least_unscreened_plasma_energy_over_polarisations_eV": 2.4, "polarisation_of_plasmon_and_onset": "along c", "lowest_plasmon_eV": 14.61, "interband_onset_eV": null, "reflectance_percent": {"450 nm": 48, "550 nm": 49, "633 nm": 46, "650 nm": 46}, "permittivity_at_633_nm": {"ε1": 11, "ε2": 18}, "dip_in_reflectance": {"wavelength_nm": 410, "reflectance_percent": 45}, "interband_ε2": {"0.5 eV": 20, "0.75 eV": 20, "1 eV": 15, "1.25 eV": 16, "1.5 eV": 16, "2 eV": 18, "3 eV": 13, "5 eV": 9.0}, "colour_CIELAB": {"L*": 75, "a*": -2, "b*": 0, "C*": 2}, "sunlight_absorbed_by_an_opaque_piece_percent": 53, "daylight_through_a_10_nm_film_percent": 22, "width_of_hyperbolic_range_eV": 0.0, "absorption_of_a_small_sphere_in_water_um2_per_um3": {"400 to 700 nm": 12, "700 to 1350 nm": 5.2}, "mean_interband_ε2_from_800_to_2500_nm": 17}, "structure": {"cell": {"a": 7.182, "c": 4.22}, "sites": [["Y", "4g", 0.1788, 0.6788, 0], ["Mg", "2b", 0, 0, 0.5], ["Si", "4h", 0.3826, 0.8826, 0.5]], "relaxed_in": "r²SCAN", "starting_structure": "a calculated one from the Materials Project"}, "ground_state": {"method": "r²SCAN", "program": "dft", "energy_above_hull_meV_per_atom": 0, "magnetic_order": "none"}, "notes_on_the_results": {"notes": ["The free electrons' plasma energy is 2.74 eV (2.4 across c and 3.3 along c). The plasmon is given for light polarised along c, where the crystal conducts best. That polarisation's ε₁ first rises through zero at 0.97 eV, but with an ε₂ of 9.6 that is too damped to count as a plasmon. The lowest zero that is sharp, or has little loss, is the plasmon at 14.61 eV.", "Up to 8 eV, the mean ε₂ of the transitions between bands has a local peak of 20 at 2.3 eV. For light polarised along c, the ε₂ of the transitions between bands is already over 1 at 0.3 eV, the lowest energy that is looked at, so no onset is given. A clear window, in which it stays under 1 just above the plasmon, is looked for only where the plasmon lies under 5 eV.", "At 633 nm, depending on the polarisation, it reflects 48% across c and 43% along c, a contrast of 5 points.", "The absorption of a small sphere of it in water has no strong, clear peak between 0.5 and 5 eV, but rises to 59 μm² per μm³ by 5 eV. The sphere's plasmon needs ε₁ near −3.5 and a small ε₂.", "From 2.59 eV to 4.07 eV, ε₁ is negative for one polarisation and positive for another, and that is the widest of several such stretches. But to count as hyperbolic it has to be larger in size than ε₂ in both, and no such range is 0.05 eV wide. Within that stretch it comes nearest at 3.91 eV, where ε is −2.3 + 12i across c and 3.2 + 16i along c."]}, "run_times": {"this_property": ["r²SCAN single point with independent-particle optics (10 atoms, 252 k-points, 63-point k-mesh for the optics, 124 bands, k·p interpolation between the k-points): 64 s on 4 vCPUs (AMD EPYC)."]}}